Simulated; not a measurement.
{"material": "amorphous Sb₄₈Te₅₂", "family": "selector and phase-change alloys", "design": {"base": "Te", "second": "Sb", "second_percent": 48, "third": null, "third_percent": 0, "fourth": null, "fourth_percent": 0}, "nominal_atomic_percent": {"Sb": 48.0, "Te": 52.0}, "method": "One cell of this glass, which learned potentials quenched from the melt and DFT then relaxed. One cell's values scatter about the glass's. The melts were cooled under a load, which was chosen to bring six trial glasses near their measured densities. So fast a quench leaves more disorder than a real glass has, and the composition may really crystallise or unmix. VASP then calculated the cells in r²SCAN+rVV10 at one k-point, without spin. A cell counts as relaxed if no force is over 0.15 eV/Å. A learned potential proposes how the ions follow a strain or a field, and directions in which it slides are pinned. That can leave one cell's modulus a fifth too high. The moduli are Voigt's averages, an upper bound. Neighbours are counted within 0.4 Å of the sum of their covalent radii but not across four-membered rings, and their means are over the atoms. The mean bond length averages each kind of bond's median. The formation energy is from the elements' crystals and molecules, whose runs had their own cutoff and k-meshes, with no correction. The electrons' responses are plain r²SCAN's. The spectrum is of independent electrons on a finer mesh, with the empty bands raised by HSE06's shift. Tauc's line is fitted where α is 100,000 to 400,000 per cm. The index is at 1550 nm, from that spectrum alone. The index leaves out the defects' absorption, below the Tauc gap or under 0.25 eV in r²SCAN. A nearly gapless cell's index can be a fifth from the others'.", "check_against_measurements": {"summary": "Against measurements on chalcogenide films and glasses, this method's mean error, and its root-mean-square error in a change, were: density 3% low and 4% (32 cases, and 1 with no value); Young's modulus 14% low and 20% (32 cases); index 7% high and 11% (18 cases); dielectric constant κ 4% high and 24% (8 cases, and 2 with no value); Tauc gap 22% low and 29% (27 cases). Over amorphous materials of all sorts, they were 1% high and 2% for 50 bond lengths, and 1% high and 13% for 53 coordination numbers. Between like materials the Tauc gap did no better than predicting no change. There were too few cases to judge dielectric constant κ. No formation energy or thermal conductivity was compared.", "properties": {"density": {"bar": "met", "least_change_taken_as_resolved": "10%"}, "Young's modulus": {"bar": "missed, with an error in a change of 20%, against a bar of 13% and 44% for predicting no change", "least_change_taken_as_resolved": "22%"}, "refractive index": {"bar": "missed, with an error in a change of 11%, against a bar of 3.5% and 22% for predicting no change", "least_change_taken_as_resolved": "13%"}, "mean bond length": {"bar": "missed, with an error in a change of 2.7% among films, against a bar of 2% and 22% for predicting no change", "least_change_taken_as_resolved": "4%"}, "mean coordination number": {"bar": "missed, with an error in a change of 13% (15% among films), against a bar of 10% and 69% for predicting no change", "least_change_taken_as_resolved": "17%"}}, "failed": {"Tauc gap, between like materials": "an error in a change of 29%, against a bar of 9% and 24% for predicting no change"}}, "atoms_in_the_cell": {"Sb": 48, "Te": 52}, "density_g_per_cm3": 5.895, "youngs_modulus_gpa": 22.317, "mean_coordination": 2.86, "mean_bond_length_angstrom": 2.91, "formation_energy_ev_per_atom": 0.017, "bulk_modulus_gpa": 18.97, "shear_modulus_gpa": 8.558, "failures": [], "structure_from_the_learned_potential": {"cubic_cell_side_angstrom": 14.917, "positions_angstrom": {"Sb": [[2.578, 1.068, 14.807], [5.211, 10.944, 9.25], [5.087, 14.789, 11.738], [4.134, 0.401, 5.805], [7.905, 11.118, 0.745], [6.48, 6.708, 8.955], [10.585, 3.429, 11.817], [9.961, 5.979, 8.818], [10.529, 11.313, 1.948], [13.404, 4.403, 3.152], [4.956, 8.447, 10.778], [9.136, 8.548, 5.013], [9.787, 14.78, 8.282], [6.24, 2.37, 8.341], [2.68, 5.277, 7.786], [2.11, 7.525, 9.562], [5.852, 2.543, 2.998], [9.95, 3.458, 5.286], [1.986, 8.983, 14.717], [5.197, 7.131, 6.414], [5.121, 9.278, 3.176], [13.071, 13.235, 9.944], [13.905, 9.892, 11.048], [14.093, 8.959, 4.897], [14.628, 2.262, 6.07], [13.701, 1.918, 12.251], [11.428, 7.013, 12.394], [11.08, 13.778, 0.511], [1.528, 7.251, 2.092], [10.885, 2.371, 0.889], [10.88, 0.723, 4.653], [2.88, 12.17, 3.186], [4.281, 6.474, 2.475], [9.698, 10.592, 12.691], [7.214, 5.102, 2.707], [0.43, 12.909, 13.428], [4.938, 3.793, 13.545], [0.604, 4.163, 12.489], [12.687, 9.489, 0.444], [14.319, 8.333, 8.646], [13.11, 2.885, 9.452], [6.933, 12.5, 5.23], [3.703, 3.786, 1.249], [0.613, 13.867, 3.654], [1.286, 3.783, 4.142], [5.611, 7.416, 14.874], [8.721, 12.935, 11.319], [12.069, 11.39, 6.781]], "Te": [[0.984, 6.138, 5.625], [8.844, 5.69, 11.496], [3.932, 12.324, 5.879], [4.447, 10.227, 0.552], [10.869, 9.29, 10.467], [12.739, 5.677, 9.742], [0.787, 4.386, 0.38], [1.163, 14.658, 6.322], [0.995, 3.042, 8.666], [12.765, 7.657, 2.776], [9.753, 11.831, 4.618], [1.969, 9.392, 3.997], [0.362, 14.836, 10.714], [7.019, 9.425, 6.681], [3.015, 0.359, 2.821], [10.128, 4.651, 2.423], [12.557, 14.436, 7.355], [14.185, 7.963, 13.161], [7.169, 8.734, 12.477], [5.63, 0.994, 14.412], [7.488, 1.099, 10.576], [5.016, 4.482, 9.953], [2.679, 2.294, 12.038], [9.043, 12.084, 8.407], [4.55, 3.497, 5.311], [2.79, 12.269, 9.841], [3.982, 0.696, 8.641], [14.55, 0.276, 0.039], [6.384, 12.859, 2.462], [7.277, 0.373, 5.813], [11.527, 8.475, 6.779], [10.257, 7.968, 14.788], [14.799, 11.041, 7.813], [9.005, 2.12, 13.721], [3.27, 9.165, 7.559], [3.16, 13.352, 13.922], [9.631, 3.226, 8.301], [1.962, 10.388, 11.704], [11.06, 0.057, 10.922], [8.499, 13.7, 14.25], [7.974, 5.908, 5.614], [12.406, 4.77, 5.793], [13.259, 1.475, 3.321], [12.316, 4.48, 13.802], [7.663, 8.478, 2.226], [7.373, 5.086, 14.659], [0.439, 11.229, 0.944], [12.17, 11.928, 13.366], [13.332, 11.603, 4.194], [3.54, 6.553, 13.086], [9.161, 0.617, 2.417], [6.062, 12.068, 11.995]]}}, "structure_relaxed_by_dft": {"cubic_cell_side_angstrom": 15.205, "positions_angstrom": {"Sb": [[2.741, 0.972, 15.035], [5.187, 11.106, 9.406], [5.255, 14.95, 11.88], [4.229, 0.504, 5.883], [8.095, 11.379, 0.754], [6.551, 6.886, 9.161], [10.82, 3.447, 12.183], [10.291, 6.05, 9.082], [10.697, 11.412, 2.044], [13.481, 4.488, 3.329], [5.038, 8.611, 11.033], [9.278, 8.668, 5.188], [10.065, 15.082, 8.532], [6.389, 2.431, 8.564], [2.388, 5.475, 7.932], [2.043, 7.768, 9.757], [5.829, 2.734, 2.981], [9.942, 3.514, 5.392], [2.018, 9.182, 14.981], [5.392, 7.556, 6.607], [5.259, 9.495, 3.109], [13.386, 13.567, 10.071], [14.213, 10.135, 11.342], [14.451, 9.283, 4.968], [14.862, 2.286, 6.195], [14.066, 2.039, 12.676], [11.711, 7.116, 12.678], [11.332, 13.936, 0.711], [1.604, 7.432, 2.112], [10.961, 2.415, 0.989], [11.008, 0.81, 4.801], [2.919, 12.441, 3.157], [4.363, 6.73, 2.505], [9.926, 10.746, 12.971], [7.254, 5.353, 2.77], [0.48, 13.125, 13.725], [5.102, 3.793, 13.419], [0.79, 4.179, 12.997], [12.94, 9.584, 0.43], [14.559, 8.639, 8.878], [13.449, 2.972, 9.914], [6.882, 12.748, 5.144], [4.084, 4.135, 0.961], [0.781, 14.321, 3.555], [1.014, 4.179, 4.364], [5.747, 7.493, 15.064], [8.982, 13.101, 11.52], [12.194, 11.595, 6.701]], "Te": [[0.428, 6.328, 6.089], [9.136, 5.702, 11.726], [3.973, 12.573, 5.854], [4.562, 10.289, 0.463], [11.144, 9.403, 10.786], [13.073, 5.776, 9.991], [1.172, 4.123, 0.64], [1.183, 15.032, 6.299], [0.987, 3.107, 8.859], [13.198, 7.813, 2.899], [9.858, 11.996, 4.645], [2.024, 9.485, 4.03], [0.33, 15.171, 10.975], [7.245, 9.706, 6.924], [3.369, 0.147, 2.702], [10.107, 4.696, 2.535], [12.765, 14.663, 7.485], [14.448, 8.125, 13.395], [7.266, 8.847, 12.743], [5.8, 0.963, 14.432], [7.603, 1.146, 10.799], [5.06, 4.6, 9.978], [2.769, 2.318, 12.263], [9.31, 12.367, 8.632], [4.559, 3.49, 5.35], [2.871, 12.54, 10.114], [4.093, 0.757, 8.694], [15.057, 0.246, 0.079], [6.52, 13.138, 2.346], [7.213, 0.321, 5.706], [11.676, 8.67, 6.885], [10.56, 8.058, 15.112], [14.978, 11.273, 7.918], [9.117, 2.131, 14.066], [3.288, 9.442, 7.766], [3.248, 13.584, 14.108], [9.859, 3.347, 8.454], [1.958, 10.644, 11.97], [11.32, 0.09, 11.094], [8.873, 13.886, 14.528], [7.937, 6.087, 5.684], [12.426, 4.729, 5.936], [13.398, 1.487, 3.475], [12.59, 4.494, 14.147], [7.777, 8.609, 2.202], [7.413, 5.052, 15.006], [0.519, 11.377, 0.915], [12.387, 12.035, 13.765], [13.626, 11.907, 4.183], [3.679, 6.554, 13.268], [9.401, 0.48, 2.487], [6.326, 12.279, 12.227]]}}, "run_times": ["melt and quench on a learned NEP in LAMMPS, and an anneal on PET-MAD-S 1.6, 6 runs (100 atoms): 1,393 to 1,902 s each on 4 vCPUs (AMD EPYC).", "r²SCAN+rVV10 relaxation in VASP, 5 runs (100 atoms): 757 to 2,739 s each on 16 vCPUs (AMD EPYC).", "r²SCAN response to a field in VASP, 2 runs (100 atoms): 3,946 to 4,266 s each on 16 vCPUs (AMD EPYC).", "r²SCAN+rVV10 force constants in VASP, 2 runs (100 atoms): 602 to 1,017 s each on 16 vCPUs (AMD EPYC).", "r²SCAN+rVV10 elastic constants in VASP, 5 runs (100 atoms): 838 to 1,742 s each on 16 vCPUs (AMD EPYC, Intel Xeon).", "HSE06 levels in VASP, 3 runs (100 atoms): 186 to 257 s each on 16 vCPUs (AMD EPYC).", "r²SCAN optical spectrum in VASP, 3 runs (100 atoms): 931 to 998 s each on 16 vCPUs (AMD EPYC).", "r²SCAN response to a field in VASP, with no result: 12,854 s on 16 vCPUs (AMD EPYC)."]}